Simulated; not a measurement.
{"formula": "MgZr6Bi", "space_group": "Amm2", "property": "optical response and colour of a metal", "method": {"name": "r²SCAN", "program": "dft", "known_error": "In our tests on 21 metals, its reflectance near 633 nm missed the measured one by 4 percentage points in the median, but by 19 to 28 in copper, TiN and AuAl₂, and in an earlier test by 38 in VN."}, "notes": ["The spectrum is that of independent particles, without local fields or spin–orbit coupling. The free electrons' damping isn't calculated, but taken as 0.1 eV. The transitions between bands are smeared by 0.1 eV, and their lifetimes, which would smooth peaks and dips, are left out.", "A reflectance is a flat surface's at normal incidence, and the colour is that of its mirror reflection in daylight. They and ε are means over polarisations. The film is free-standing and has that mean ε, and the sunlight is AM1.5G. The sphere is far smaller than the wavelength, and a value for a range is a mean over photon energy.", "The lowest plasmon is taken as the first energy at which ε₁ rises through zero with an ε₂ under 2, or under 5 if that zero is sharp. The strongest peak of energy loss can lie far higher. Over 8 eV ε₁ often grazes zero, so the plasmon can be many eV wide, and another zero could have counted. Its energy hasn't been tested against measurement."], "values": {"unscreened_plasma_energy_of_free_electrons_eV": 2.33, "least_unscreened_plasma_energy_over_polarisations_eV": 1.92, "polarisation_of_plasmon_and_onset": "along b", "lowest_plasmon_eV": 15.7, "interband_onset_eV": null, "reflectance_percent": {"450 nm": 56, "550 nm": 58, "633 nm": 58, "650 nm": 58}, "permittivity_at_633_nm": {"ε1": -2.6, "ε2": 24}, "interband_ε2": {"0.5 eV": 82, "0.75 eV": 66, "1 eV": 51, "1.25 eV": 39, "1.5 eV": 33, "2 eV": 23, "3 eV": 15, "5 eV": 7.8}, "plasmonic_quality_−ε1/ε2_at_633_nm": 0.11, "colour_CIELAB": {"L*": 80, "a*": 0, "b*": 1, "C*": 1}, "sunlight_absorbed_by_an_opaque_piece_percent": 38, "daylight_through_a_10_nm_film_percent": 20, "width_of_hyperbolic_range_eV": 0.0, "absorption_of_a_small_sphere_in_water_um2_per_um3": {"400 to 700 nm": 14, "700 to 1350 nm": 4.2}, "mean_interband_ε2_from_800_to_2500_nm": 52}, "structure": {"cell": {"a": 5.228, "b": 6.438, "c": 10.986}, "sites": [["Mg", "2a", 0, 0, 0], ["Zr", "2b", 0.5, 0, 0.1774], ["Zr", "2b", 0.5, 0, 0.6784], ["Zr", "4d", 0, 0.2465, 0.7429], ["Zr", "4e", 0.5, 0.2453, 0.9278], ["Bi", "2a", 0, 0, 0.4934]], "relaxed_in": "r²SCAN", "starting_structure": "a calculated one from the Alexandria database"}, "ground_state": {"method": "r²SCAN", "program": "dft", "energy_above_hull_meV_per_atom": 94, "magnetic_order": "none"}, "notes_on_the_results": {"notes": ["The free electrons' plasma energy is 2.33 eV (2.1 along a, 2.9 along b and 1.9 along c). The plasmon is given for light polarised along b, where the crystal conducts best. That polarisation's ε₁ first rises through zero at 0.72 eV, but with an ε₂ of 62 that is too damped to count as a plasmon. The lowest zero that is sharp, or has little loss, is the plasmon at 15.70 eV.", "For light polarised along b, the ε₂ of the transitions between bands is already over 1 at 0.3 eV, the lowest energy that is looked at, so no onset is given. A clear window, in which it stays under 1 just above the plasmon, is looked for only where the plasmon lies under 5 eV.", "At 633 nm, depending on the polarisation, it reflects 61% along a, 60% along b and 54% along c, a contrast of 7 points.", "The absorption of a small sphere of it in water has no strong, clear peak between 0.5 and 5 eV, but rises to 69 μm² per μm³ by 5 eV. The sphere's plasmon needs ε₁ near −3.5 and a small ε₂.", "From 0.3 eV, the lowest energy that is looked at, to 0.93 eV, ε₁ is negative for one polarisation and positive for another, and that is the widest of several such stretches. But to count as hyperbolic it has to be larger in size than ε₂ in both, and no such range is 0.05 eV wide. Within that stretch it comes nearest at 0.53 eV, where ε is 8.8 + 67i along a, −10 + 89i along b and 6.1 + 86i along c."]}, "run_times": {"this_property": ["r²SCAN single point with independent-particle optics (8 atoms, 336 k-points, 168-point k-mesh for the optics, 132 bands, k·p interpolation between the k-points): 82 s on 4 vCPUs (AMD EPYC)."]}}